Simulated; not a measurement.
{"formula": "Pb4SeS3", "space_group": "R-3m", "property": "spin–orbit splittings at the band edges", "method": {"name": "r²SCAN with spin–orbit coupling", "program": "dft", "known_error": "In our tests on 11 semiconductors with no atom heavier than tellurium, r²SCAN's split-off energies were typically 5% under the measured ones (in Carrier and Wei, arXiv:cond-mat/0403409), while its gaps are usually too narrow, and its spin splittings have had only one test against measurement (Sakano et al., arXiv:1205.3005)."}, "notes": ["The bands, and so the gap, were made self-consistent with spin–orbit coupling, with no atom moved.", "The crystal has an inversion, which with time reversal keeps every level twofold, so no band's spins are split.", "Coordinates of k are in the reciprocal axes of the conventional cell.", "The remaining notes are on the crystal's structure and ground state.", "The ground state's two gaps alone don't show whether spin–orbit coupling has inverted the bands.", "Without spin–orbit coupling, the gap in r²SCAN+rVV10 of a compound of Pb, Bi or Po can be far wider than the real one, as it is in PbTe and Bi₂Te₃.", "With spin–orbit coupling a gap in r²SCAN+rVV10 is usually too narrow, unless the bands are inverted, so it needn't be nearer the real one than the gap without."], "caution": "Some of these results are doubtful; see the notes after them.", "structure": {"cell": {"a": 4.237, "c": 41.518}, "sites": [["Pb", "6c", 0, 0, 0.1258], ["Pb", "6c", 0, 0, 0.3773], ["Se", "3a", 0, 0, 0], ["S", "3b", 0, 0, 0.5], ["S", "6c", 0, 0, 0.2485]], "relaxed_in": "r²SCAN+rVV10", "starting_structure": "a calculated one from the Materials Project"}, "values": {"r²SCAN_gap_without_the_coupling_eV": 0.62, "r²SCAN_gap_with_the_coupling_eV": 0.11, "valence_top_at": "Γ", "conduction_bottom_at": "Γ", "valence_spin_splitting_meV": 0, "valence_spin_splitting_coefficient_α_eV_Å": 0, "conduction_spin_splitting_meV": 0, "conduction_spin_splitting_coefficient_α_eV_Å": 0}, "ground_state": {"method": "r²SCAN+rVV10", "program": "dft", "energy_above_hull_meV_per_atom": 4, "magnetic_order": "none"}, "notes_on_the_results": {"notes": ["In so narrow a gap the coupling may have inverted the bands, which this calculation doesn't check.", "Without the coupling, the conduction edge at the zone-boundary point k = (0, 0.5, 1) has three levels within 1.50 eV. With it, the second pair of levels there lies 1.64 eV higher than the first, and the third 2.52 eV higher. The closest fit to one threefold level has a split-off energy of 1.62 eV. That doesn't count as a value, since levels so far apart may be unrelated, and fit by chance.", "Without the coupling, the valence edge isn't a threefold level that lies clear of the other bands, so it gets no split-off energy."]}, "run_times": {"this_property": ["r²SCAN single point, 2 runs (8 atoms): 4 s (49 k-points) and 4 s (196 k-points) on 4 vCPUs (Intel Xeon).", "r²SCAN single point with band energies, 2 runs (8 atoms, 121 k-points): 7 s (bands at 21 k-points) and 17 s (bands at 88 k-points) on 4 vCPUs (Intel Xeon 6975P-C).", "r²SCAN+SOC single point with band energies (8 atoms, 100 k-points, with a search for the band edges over many further k-points): 12 s on 16 vCPUs (Intel Xeon).", "Together these used 5.3 vCPU-minutes."]}}